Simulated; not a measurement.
{"formula": "Cu2In", "space_group": "Fd-3m", "property": "relaxed structure and formation energy", "method": {"name": "r²SCAN", "program": "dft", "known_error": "On alloys and other crystals with few anions or none in our tests, it missed measured formation enthalpies by 0.05 eV per atom and volumes by 1.5% on average. Its competing phases and elements may have used any of our builds. Put on one zero, their energies agreed within 0.13 meV per atom in nine of ten, but about one magnetic run in fifty ended in another state."}, "notes": ["A learned potential took the relaxation's first steps, and DFT finished it. No distortion of lower symmetry was looked for, except any that an order of spins or orbitals brings, so the crystal may be unstable against one.", "The hull is built from a list of measured and predicted phases of these elements, in the same method. Most of those were relaxed by a learned potential and then loosely by DFT, which in a few left the potential's cell as it was.", "In our tests the cohesive energies of 22 transition metals missed by 0.4 eV per atom on average, and a compound carries its elements' errors in proportion.", "The states at the Fermi level are averaged over about 0.1 eV.", "The formation energy is relative to fcc Cu and tetragonal In."], "structure": {"origin_choice": 2, "cell": {"a": 7.051}, "sites": [["Cu", "16c", 0, 0, 0], ["In", "8b", 0.375, 0.375, 0.375]], "relaxed_in": "r²SCAN", "before_relaxation": {"source": "a calculated one from the Alexandria database", "space_group": "Fd-3m", "origin_choice": 2, "cell": {"a": 7.165}, "sites": [["Cu", "16c", 0, 0, 0], ["In", "8b", 0.375, 0.375, 0.375]]}}, "values": {"formation_energy_eV_per_atom": -0.039, "energy_above_hull_meV_per_atom": 3, "cohesive_energy_eV_per_atom": 3.43, "band_gap_eV": 0.0, "states_at_fermi_level_per_eV_per_atom": 0.22, "unenhanced_sommerfeld_coefficient_mJ_per_K2_per_mol_of_atoms": 0.52, "density_g_per_cm3": 9.17, "volume_Å3_per_atom": 14.61, "magnetic_order": "none", "dimensions_of_bonding": 3, "is_polar": false, "nearest_neighbours_Å": {"Cu–Cu": 2.49, "Cu–In": 2.92}, "neighbours": {"Cu": "6 Cu at 2.49 Å and 6 In at 2.92 Å [icosahedron]", "In": "12 Cu at 2.92 Å and 4 In at 3.05 Å"}, "lowest_mixture_of_other_formulas": [{"formula": "Cu7In3", "space_group": "P-1", "share_of_atoms": 0.702, "formation_energy_eV_per_atom": -0.038, "structure_is_from": "the Materials Project"}, {"formula": "Cu10In7", "space_group": "C2/m", "share_of_atoms": 0.298, "formation_energy_eV_per_atom": -0.051, "structure_is_from": "the Materials Project"}], "energy_above_that_mixture_meV_per_atom": 3}, "measured": ["Measured on Cu2In (η, P63/mmc): formation enthalpy -24 kJ/mol.", "Measured on Cu2In (η, P63/mmc): formation enthalpy -24 kJ/mol, or -0.0829 eV/atom."], "notes_on_the_results": {"notes": ["Learned potentials relaxed some other structures of this formula and put them higher, and DFT didn't calculate them. The nearest is in space group P6_3/mmc, and is estimated to lie about 105 meV per atom higher.", "The relaxed crystal is itself among the listed phases, one from Alexandria.", "No lower state came from starting with parallel spins."]}, "run_times": {"relaxation_and_ground_state": ["The learned potential PET-MAD, first guess at the structure, which DFT may not use (6 atoms): 12 s on 4 vCPUs (AMD EPYC).", "r²SCAN single point, 5 runs (6 atoms): from 4 s (7×7×7 k-mesh, light settings) to 7 s (1,024 k-points) on 4 vCPUs (AMD EPYC), summing to 30 s.", "r²SCAN relaxation (6 atoms, 432 k-points, 4 steps): 7 s on 4 vCPUs (AMD EPYC).", "r²SCAN single point with band energies (6 atoms, 8×8×8 k-mesh, bands at 96 k-points): 9 s on 4 vCPUs (AMD EPYC).", "Together these used 3.9 vCPU-minutes."]}}